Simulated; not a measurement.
{"formula": "MnFeAl", "space_group": "Pnma", "property": "electric field gradients and quadrupole couplings", "method": {"name": "r²SCAN", "program": "dft", "known_error": "In our tests on 74 crystals, none a known magnet or with a U, 83 quadrupole couplings lay typically 10% from the measured ones, but small ones can be far off, and in four salts with nearly degenerate d orbitals Fe's Mössbauer splittings were mostly 1.6 to 3 times too large."}, "notes": ["The gradients are for atoms at rest. Vzz is the tensor's principal value of largest size. A coupling is the size of eQVzz/h, for the isotope's tabulated quadrupole moment Q (Stone, IAEA, INDC(NDS)-0833, 2021).", "The remaining notes are on the crystal's structure and ground state.", "r²SCAN puts the magnetic metals Cr, Fe and Co too low in energy beside many of their compounds, so one that has been made can seem unstable, most of all where that element is among its competing phases.", "r²SCAN can give a metal moments that are too large, or that the real one lacks, and can choose the wrong order.", "r²SCAN's large moments on Mn made several metals' volumes over 5% too large in our tests."], "caution": "Some of these results are doubtful; see the notes after them.", "structure": {"cell": {"a": 5.164, "b": 4.028, "c": 7.49}, "sites": [["Mn", "4c", 0.0521, 0.25, 0.2375], ["Fe", "4c", 0.1769, 0.25, 0.9036], ["Al", "4c", 0.1822, 0.25, 0.575]], "relaxed_in": "r²SCAN", "starting_structure": "a calculated one from the Open Quantum Materials Database"}, "values": {"sites": {"Mn": {"Vzz_1e21_V_per_m2": 2.55, "asymmetry": 0.64, "isotope": "55Mn", "quadrupole_coupling_size_MHz": 20.3, "highest_NQR_line_MHz": 5.7}, "Fe": {"Vzz_1e21_V_per_m2": 5.21, "asymmetry": 0.09}, "Al": {"Vzz_1e21_V_per_m2": 1.21, "asymmetry": 0.75, "isotope": "27Al", "quadrupole_coupling_size_MHz": 4.29, "highest_NQR_line_MHz": 1.18}}}, "ground_state": {"method": "r²SCAN", "program": "dft", "energy_above_hull_meV_per_atom": 69, "magnetic_order": "antiferromagnetic", "kind_of_order_is_decided_in_this_method": false}, "notes_on_the_results": {"notes": ["By Löwdin's projections, Al's p orbital along the axis of Vzz holds 0.85 electrons, and the two across it 0.93 each on average. These counts move charge from anions to cations, so they compare only between sites with like neighbours, and to about 0.03 electron. In our tests an imbalance of under 0.2 electron followed the gradient poorly.", "At Mn and Fe, a coarser mesh of k-points may change the gradient by up to a quarter, or by 0.04 × 10²¹ V/m² where it is small.", "The gradients are those of the magnetic state, whose order, uneven filling of the orbitals or slight distortion can give a site a gradient or an asymmetry that the structure's symmetry forbids. Where it makes a site's atoms differ, the largest is given. Vzz runs from ±0.94 to 1.21 at Al, from +1.54 to +2.55 at Mn and from +4.34 to +5.21 at Fe. An NQR line leaves out the hyperfine field of that order, which would split it.", "The remaining notes are on the crystal's structure and ground state.", "Another structure of this formula, one from Alexandria in space group P4/nmm, lies 25 meV per atom below the crystal.", "The magnetic order is undecided, since the lowest states are too close to rank with confidence.", "In its magnetic order, a distortion shifts atoms by up to 0.03 Å, which is averaged out in the structure that is given."]}, "run_times": {"this_property": ["r²SCAN single point with electric field gradients, 2 runs (24 atoms, spin-polarised): 91 s (300 k-points) and 2.5 min (630 k-points) on 16 vCPUs (AMD EPYC).", "r²SCAN single point (24 atoms, 300 k-points, spin-polarised): 2.5 min on 16 vCPUs (AMD EPYC).", "Together these used 1.7 vCPU-hours."]}}